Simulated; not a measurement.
{"formula": "ErOF", "space_group": "R-3m", "property": "dielectric response", "method": {"name": "r²SCAN perturbation theory, at 0 K", "program": "our DFT code", "known_error": "In our tests against measurements, in r²SCAN, electronic permittivities of main-group and closed-shell compounds were typically 4% too high (65 crystals), and static ones under 20 were 4% off (85, mostly measured at room temperature); in oxides with 4f in the core, three electronic ones were within 7% and four static ones under 30 were 1 to 22% off."}, "notes": ["The indices and the reflectance, at normal incidence, hold well below the gap and above the vibrations, and the polarisability is by Clausius and Mossotti's relation. A single permittivity is a mean over directions, and the single index and the reflectance follow from the mean electronic permittivity. The principal indices are listed lowest first, and the birefringence is their spread.", "Tensors have x along a and y in the plane of a and b, and a Born tensor is that of the atom at its site's listed position, with a row for each direction of the field.", "The listed frequencies are harmonic, at Γ and transverse, with each degenerate set given once. Stability away from Γ wasn't calculated.", "The remaining notes are on the crystal's structure and ground state.", "Er is calculated as trivalent, with its 4f electrons held in the core, so their moment and levels are left out. Its PAW file is pslibrary's, regenerated with an added f projector that was set by agreement with VASP.", "The gap in r²SCAN is usually too narrow, but the 4f levels that are left out, above all Pr's and Tb's, can really lie inside a wide gap, and make the real one narrower still."], "values": {"static_permittivity": 12.2, "electronic_permittivity": 3.23, "ionic_permittivity": 8.97, "refractive_index": 1.8, "principal_refractive_indices": [1.759, 1.815, 1.815], "birefringence": 0.056, "reflectance_below_the_gap": 0.081, "electronic_polarisability_Å3_per_formula_unit": 3.83, "static_permittivity_tensor": [[12.4, 0, 0], [0, 12.4, 0], [0, 0, 11.9]], "electronic_permittivity_tensor": [[3.29, 0, 0], [0, 3.29, 0], [0, 0, 3.09]], "born_charges_e": [{"site": "Er", "mean": 3.68, "tensor": [[3.74, 0, 0], [0, 3.74, 0], [0, 0, 3.55]]}, {"site": "O", "mean": -2.22, "tensor": [[-2.39, 0, 0], [0, -2.39, 0], [0, 0, -1.9]]}, {"site": "F", "mean": -1.45, "tensor": [[-1.35, 0, 0], [0, -1.35, 0], [0, 0, -1.65]]}], "infrared_active_frequencies_cm-1": [222, 236, 434, 496], "permittivity_that_each_adds": [4.84, 2.77, 1.21, 0.16], "other_optical_frequencies_cm-1": [104, 185, 319, 359, 488, 496], "highest_polar_longitudinal_frequency_cm-1": 592}, "structure": {"cell": {"a": 3.745, "c": 18.623}, "sites": [["Er", "6c", 0, 0, 0.2416], ["O", "6c", 0, 0, 0.1212], ["F", "6c", 0, 0, 0.3695]], "relaxed_in": "r²SCAN", "starting_structure": "a calculated one from the Materials Project"}, "ground_state": {"method": "r²SCAN", "program": "our DFT code", "energy_above_hull_meV_per_atom": 0, "magnetic_order_without_4f_moments": "none"}, "notes_on_the_results": {"notes": ["Of the 8.97 that the ions add to the mean permittivity, 4.84 comes from the vibration at 222 cm⁻¹ (kinetic energy 81% F and 14% Er), 2.77 from that at 236 cm⁻¹ (72% F, 16% Er and 12% O) and 1.21 from that at 434 cm⁻¹ (87% O). The polar vibrations' mean frequency, weighted by what each adds and taken over inverse squares, is 241 cm⁻¹.", "The lowest optical vibration's kinetic energy is 98% Er, and the highest one's 80% O and 19% F.", "The structure's symmetry forbids piezoelectricity."]}, "run_times": {"this_property": ["Our DFT code, r²SCAN DFPT Γ-point phonons, permittivity and Born charges with their ground state (6 atoms, 108 k-points): 1.8 min on 4 vCPUs (Intel Xeon Platinum 8124M)."]}}